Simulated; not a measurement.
{"formula": "YZrCu3", "space_group": "Cmcm", "property": "plasma frequency and Fermi velocity", "method": {"name": "r²SCAN", "program": "The DFT code and BoltzTraP2 26.3.1", "known_error": "In our tests on 28 metals, its plasma frequencies missed the measured ones by 13% in the median and were mostly too high, most of all in the magnets Fe and FeSn, at 1.7 and 2.6 times the measured."}, "notes": ["BoltzTraP2 interpolated the bands from 527 irreducible k-points. The sums over the Fermi surface are at 300 K, without spin–orbit coupling. The plasma frequency is Drude's, unscreened. All electrons are taken to have one mean free path λ, which isn't calculated. Correlations that make electrons heavier are left out.", "These are the figures of the magnetic order that is given, and can change much with that order."], "caution": "The crystal's structure or ground state is in some doubt; see the notes after the results.", "values": {"plasma_frequency_eV": 3.42, "rms_fermi_velocity_1e5_m_per_s": 3.4, "resistivity_times_mean_free_path_1e-16_ohm_m2": 15.7, "lowest_plasma_frequency_eV": 2.34, "highest_plasma_frequency_eV": 4.02, "resistivity_times_mean_free_path_along_best_axis_1e-16_ohm_m2": 11.2, "resistivity_times_mean_free_path_along_worst_axis_1e-16_ohm_m2": 33.4, "spin_polarisation_of_current_percent": 7}, "structure": {"cell": {"a": 3.44, "b": 24.824, "c": 4.171}, "sites": [["Y", "4c", 0, 0.0756, 0.25], ["Zr", "4c", 0, 0.7906, 0.25], ["Cu", "4c", 0, 0.377, 0.25], ["Cu", "4c", 0, 0.4755, 0.25], ["Cu", "4c", 0, 0.6783, 0.25]], "relaxed_in": "r²SCAN", "starting_structure": "a calculated one from the Alexandria database"}, "ground_state": {"method": "r²SCAN", "program": "dft", "energy_above_hull_meV_per_atom": 33, "magnetic_order": "ferromagnetic", "kind_of_order_is_decided_in_this_method": false}, "notes_on_the_results": {"notes": ["The plasma frequency is 4.02 eV along c, 3.68 along a and 2.34 along b, with a root mean square of 3.42.", "The resistivity times λ is 11.2 × 10⁻¹⁶ Ω m² along c, 13.9 along a and 33.4 along b, with a harmonic mean of 15.7.", "The mean plasma frequency is 2.50 eV for the majority spin and 2.34 eV for the minority spin, which add in squares. In these sums the two spins have 0.39 and 0.30 states per eV and atom, with root-mean-square velocities of 3.30 and 3.52 × 10⁵ m/s. With one relaxation time, the current's spin polarisation is 7%, in favour of the majority spin.", "The remaining notes are on the crystal's structure and ground state.", "The magnetic order is undecided, since the lowest states are too close to rank with confidence. DFT often gives a metal weak moments that the real one lacks, so this one's may not be real."]}, "run_times": {"this_property": ["r²SCAN single point with band energies, 6 runs (10 atoms, 540 k-points, spin-polarised): from 29 s (bands at 96 k-points) to 53 s (bands at 320 k-points) on 16 vCPUs (AMD EPYC), summing to 3.9 min.", "BoltzTraP2, band interpolation and Boltzmann transport, 3 runs (10 atoms, 24 bands): from 5 s (96 irreducible k-points) to 9 s (527 irreducible k-points) on 4 vCPUs (AMD EPYC), summing to 20 s.", "Together these used 64 vCPU-minutes."]}}